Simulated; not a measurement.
{"property": "adsorption energy", "adsorbate": "iPrOH", "adsorbate_name": "isopropanol", "adsorbate_formula": "C3H8O", "surface": "TiN(111), with a full layer of O in the places of the next N, and H on one O in three", "series": ["Adsorption of water and the alcohols, ROH, on TiN(111), with a full layer of O in the places of the next N, and H on one O in three, changing the group R", "Adsorption of iPrOH on the metals, nitrides and oxides that meet in selective deposition, changing the surface", "Adsorption of iPrOH on TiN(111), changing how the surface is ended"], "definition": "The energy of the slab with one adsorbate, less those of the relaxed clean slab and the free adsorbate, so that a negative one means binding. It has no zero-point, thermal or spin–orbit term.", "method": "Plane-wave PAW DFT, with a dipole correction and Gaussian smearing of 0.2 eV, extrapolated to none. r²SCAN+rVV10 relaxed the slabs at a cutoff of 570 eV with a shifted 2×2 mesh, and their energies are single points with a shifted 3×3 mesh. rev-vdW-DF2 and vdW-DF2 each relaxed the lowest structure and its references again, with no search of its own (so a looser form may be lower in it) and with the slab scaled to its own lattice, at 510 eV (570 for vdW-DF2). The free adsorbate is in a box, at Γ with 0.01 eV of smearing, relaxed from a conformer that the learned potential OrbMol chose. The DFT code's cutoffs are the middle of a smooth edge, and its single points have its search for lower electronic states. The slab's runs have no spin.", "slab": "The slab was cut from the bulk crystal, with 7 atomic layers, of which 4 are Ti. The lowest 3 are held at the bulk's places. A held layer of O covers its back. Its cell has 48 Ti, 36 N, 24 O and 4 H, and one adsorbate on one side, which is 1.08 per nm².", "search": "The learned potential PET-MAD with D3 and another learned potential proposed poses from 240 starts and 48 further moves. DFT took a few steps in 10 trials, and went on to relax 4. The search was for the whole molecule, and didn't look for its reactions, whose products may lie much lower. Starts were put in contact, so a barrier may lie between the gas and a structure here.", "known_errors": "This sort of face wasn't checked against measurements. On others r²SCAN+rVV10 mostly bound small adsorbates too strongly, with mean errors of 23% for atoms, radicals and CO on bare metals, 31% for other molecules there and 41% on bare conducting compounds. Against the RPA on its own structures, on Cu, Ru, Mo and TiN, r²SCAN+rVV10 bound molecules more strongly by 0.42 eV on average (44%, in 38 cases), and atoms and radicals by 0.45 eV (12%, in 17). rev-vdW-DF2 did so by 21% and 13%. In 70 random cases, two searches that were at least as thorough as this one differed by over 0.05 eV in five (by up to 1.2 eV, or about 50%), and in a sixth only one of them found a minimum with the molecule whole. So a lower structure is missed in a few per cent or more. In 25 cases, 1.3 to 2 times the area moved the energy by 0.02 eV on average (1%), and 0.19 at most. On ten metallic faces two more held layers moved CO's and O's energies by 0.06 eV on average (2%), and by 0.13 at most.", "notes": ["The full, ordered layer is an idealised ending."], "adsorption_energy_eV": {"r²SCAN+rVV10": -0.84, "rev-vdW-DF2": -0.77, "vdW-DF2": -0.69}, "agreement": "The 3 functionals agree on the sign. They span 0.15 eV, or 18% of r²SCAN+rVV10's value.", "log10_of_the_desorption_rate_per_s": {"about": "Only an estimate, which takes the binding energy for the barrier. Its prefactor of 1e16 per second is assumed, and could be off by two or three powers of ten. Each 0.1 eV of error in the energy is about another, and r²SCAN+rVV10 mostly binds too strongly, so the true rate is probably higher, and may lie outside the range. A reaction may come first.", "150 °C": {"r²SCAN+rVV10": 6, "range_over_the_functionals": [6, 8]}, "300 °C": {"r²SCAN+rVV10": 9, "range_over_the_functionals": [9, 10]}}, "in_r²SCAN+rVV10": {"geometry": {"about": "A bond here is a distance within 0.4 Å of the sum of two covalent radii, or 0.3 Å with H.", "binding": "No atom of it is within bonding distance of the surface. It donates 1 hydrogen bond and accepts 1 hydrogen bond.", "hydrogen_bonds_ang": [{"surface O–H···O": 1.63}, {"adsorbate O–H···O": 1.9}], "height_of_its_lowest_O_over_the_outermost_O_ang": 2.26, "its_most_changed_bonds_free_and_adsorbed_ang": {"O–H": [[0.961, 0.976]], "C–O": [[1.432, 1.443]]}, "largest_move_in_the_slab_but_for_H_ang": {"Ti": 0.04}, "shortest_distance_to_its_periodic_images_ang": 6.63}, "parts_of_the_energy_eV": {"straining_the_slab": 0.11, "straining_the_adsorbate": 0.06, "joining_the_two_in_those_shapes": -1.01}, "rVV10's_term_within_the_whole_eV": -0.3, "bader_charges_e": {"net_on_the_adsorbate's_atoms": 0.03, "at_its_closest_bonds_before_and_after": {"surface H (which had bonds to 1 O)": [0.61, 0.66], "adsorbate O (which had bonds to 1 C and 1 H)": [-1.11, -1.16], "adsorbate H (which had bonds to 1 O)": [0.55, 0.61], "surface O (which had bonds to 3 Ti)": [-1.23, -1.26]}}, "dipole_of_the_free_adsorbate_debye": 1.6, "work_function_clean_and_covered_eV": [3.53, 3.39], "d_band_centre_of_the_clean_site_from_the_fermi_level_eV": {"Ti": 0.76}, "structure": {"about": "In Å, from the slab's nearest atom, with z along the outward normal.", "cell_ang": [[10.347, 0.0, 0.0], [-5.174, 8.961, 0.0], [0.0, 0.0, 31.0]], "adsorbate": ["C 1.74 0.21 2.18", "C 0.98 -1.10 2.23", "C 1.88 -2.31 2.01", "O -0.07 -1.05 1.25", "H 2.25 0.30 1.22", "H 1.06 1.05 2.29", "H 2.48 0.25 2.98", "H 0.48 -1.20 3.21", "H 1.29 -3.23 2.00", "H 2.40 -2.19 1.06", "H 2.61 -2.38 2.81", "H -0.04 -1.85 0.68"], "nearest_atoms_of_the_slab": ["H 0.00 0.00 0.00", "O 0.02 -2.69 -1.02", "H 2.61 -4.21 0.02", "O 2.60 -1.20 -1.06", "O 0.02 0.28 -0.96", "O 2.61 1.78 -1.05", "O 2.61 -4.19 -0.94", "Ti 0.92 -1.25 -2.10", "O -2.56 -1.21 -1.05", "H 5.20 0.28 0.02", "Ti -1.67 -2.63 -2.07", "Ti 3.51 -2.62 -2.07", "Ti 3.39 0.29 -2.08", "H -2.59 -4.19 0.02", "O 5.19 -2.70 -1.05", "O 5.19 0.29 -0.94", "Ti 0.80 -4.18 -2.07", "O -2.57 -4.19 -0.94", "Ti 0.91 1.84 -2.04", "Ti -1.77 0.30 -2.06"]}}, "as_the_other_functionals_relaxed_it": {"rev-vdW-DF2": {"lattice_longer_by_percent": 0.1, "distance_from_its_H_to_Ti_ang": 3.03}, "vdW-DF2": {"lattice_longer_by_percent": 2.5, "distance_from_its_H_to_Ti_ang": 3.21}}, "orbital_levels_from_the_vacuum_eV": {"about": "An empty level within 1.2 eV of the vacuum is left out.", "r²SCAN+rVV10": {"free_adsorbate": {"highest_filled": -6.49}}}, "runs_below": "They are those on the slab with its adsorbate, and any that ran out of memory. The references' had like inputs, and are left out with their warnings. The first steps were stopped after six on purpose, which the DFT code can call a failure.", "run_times": ["relaxations with a learned potential, and not DFT (124 atoms): 32 s on one shared H100.", "search for poses with the learned potential PET-MAD-S 1.6.0 and D3 (124 atoms): 1,201 s on 16 vCPUs (AMD EPYC).", "r²SCAN+rVV10 first steps from several poses in the DFT code, 3 runs (124 atoms): 458 to 820 s each on 8 vCPUs (AMD EPYC).", "r²SCAN+rVV10 relaxation, 4 runs (124 atoms): 95 to 577 s each on 8 vCPUs (AMD EPYC, Intel Xeon).", "run in the DFT code that needed more memory, 2 runs: 444 to 604 s each on 8 vCPUs (AMD EPYC).", "r²SCAN+rVV10 single point (124 atoms): 296 s on 16 vCPUs (AMD EPYC).", "r²SCAN+rVV10 single point, 2 runs (124 atoms): 454 to 687 s each on 8 vCPUs (AMD EPYC, Intel Xeon).", "rev-vdW-DF2 relaxation (124 atoms): 234 s on 8 vCPUs (AMD EPYC).", "rev-vdW-DF2 single point (124 atoms): 103 s on 8 vCPUs (AMD EPYC).", "vdW-DF2 relaxation (124 atoms): 623 s on 8 vCPUs (AMD EPYC).", "vdW-DF2 single point (124 atoms): 61 s on 16 vCPUs (AMD EPYC)."]}